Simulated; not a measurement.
{"formula": "Pr5C2Cl9", "space_group": "P-1", "property": "band gap", "method": {"name": "HSE06, without phonons or spin–orbit coupling", "program": "our DFT code", "known_error": "In our tests on six semiconductors with 4f electrons in the core, HSE06's gap was narrower than the measured one, mostly an edge of absorption, by 0.35 eV on average and by up to 0.6."}, "notes": ["Real 4f levels can lie within the gap, and absorb light below it.", "Coordinates of k are in the reciprocal axes of the conventional cell.", "The remaining notes are on the crystal's structure and ground state.", "Pr is calculated as trivalent, with its 4f electrons held in the core, so their moment and levels are left out. Its PAW file is pslibrary's, regenerated with an added f projector that was set by agreement with VASP."], "values": {"band_gap_eV": 2.24, "gap_type": "indirect, but nearly direct", "valence_top_at": "Γ", "conduction_bottom_at": "zone-boundary point k = (0.5, 0.5, 0)", "least_direct_gap_eV": 2.25, "least_direct_gap_at": "zone-boundary point k = (0.5, 0.5, 0)"}, "structure": {"cell": {"a": 8.578, "b": 8.668, "c": 12.06, "alpha": 84.41, "beta": 85.12, "gamma": 61.18}, "sites": [["Pr", "2i", 0.102, 0.2033, 0.5029], ["Pr", "2i", 0.1334, 0.7697, 0.7694], ["Pr", "2i", 0.2036, 0.1858, 0.9966], ["Pr", "2i", 0.2273, 0.429, 0.243], ["Pr", "2i", 0.3943, 0.9027, 0.2812], ["C", "2i", 0.1406, 0.1997, 0.3097], ["C", "2i", 0.1697, 0.1903, 0.1908], ["Cl", "1a", 0, 0, 0], ["Cl", "1f", 0.5, 0, 0.5], ["Cl", "2i", 0.0804, 0.8414, 0.2714], ["Cl", "2i", 0.1626, 0.3655, 0.7595], ["Cl", "2i", 0.1776, 0.5516, 0.0058], ["Cl", "2i", 0.2174, 0.8303, 0.5323], ["Cl", "2i", 0.2196, 0.46, 0.4777], ["Cl", "2i", 0.4007, 0.9053, 0.7766], ["Cl", "2i", 0.4573, 0.8274, 0.0524], ["Cl", "2i", 0.489, 0.4827, 0.7306]], "relaxed_in": "r²SCAN", "starting_structure": "a measured one from the Crystallography Open Database"}, "ground_state": {"method": "r²SCAN", "program": "our DFT code", "energy_above_hull_meV_per_atom": 0, "band_gap_eV": 1.8, "magnetic_order_without_4f_moments": "none"}, "run_times": {"this_property": ["Our DFT code, HSE06 single point with band energies (32 atoms, 12 k-points, bands at 7 k-points): 10 min on 32 vCPUs (AMD EPYC)."]}}